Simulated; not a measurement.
{"formula": "Cs2HgGeCl6", "space_group": "Fm-3m", "property": "Bader charges", "method": {"name": "r²SCAN+rVV10, with Bader's analysis of the density", "program": "our DFT code", "known_error": "In our tests on over 100 crystals, our DFT code's and VASP's mean charges of an element differed by 0.01 e in the median, and by about 0.3 e at most, in perchlorates, where our DFT code's match a calculation with all the electrons."}, "notes": ["A Bader charge is not an oxidation state: in a salt it's usually smaller, and in an alloy it also counts how the atoms share the space.", "Our own script averages the atoms' charges, and gives any maximum of the density on a bond between two like atoms of a non-metal or metalloid to those atoms.", "The values leave out spin–orbit coupling."], "caution": "The crystal's structure or ground state is in some doubt; see the notes after the results.", "structure": {"cell": {"a": 10.511}, "sites": [["Cs", "8c", 0.25, 0.25, 0.25], ["Hg", "4a", 0, 0, 0], ["Ge", "4b", 0.5, 0.5, 0.5], ["Cl", "24e", 0.2531, 0, 0]], "relaxed_in": "r²SCAN+rVV10", "starting_structure": "a calculated one from the Alexandria database"}, "values": {"mean_charges_e": {"Cs": 0.88, "Hg": 0.91, "Ge": 1.22, "Cl": -0.65}, "mean_basin_volumes_Å3": {"Cs": 37.4, "Hg": 19.4, "Ge": 15.0, "Cl": 30.2}}, "ground_state": {"method": "r²SCAN+rVV10", "program": "our DFT code", "energy_above_hull_meV_per_atom": 29, "magnetic_order": "none"}, "notes_on_the_results": {"notes": ["The remaining notes are on the crystal's structure and ground state.", "At its size, the gap in r²SCAN+rVV10 is typically 20 to 40% too narrow, by our tests, and can be under half the real one."]}, "run_times": {"this_property": ["Our DFT code, r²SCAN+rVV10 single point with Bader charges (10 atoms, 5×5×5 k-mesh): 17 s on 4 vCPUs (Intel Xeon)."]}}